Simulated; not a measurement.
{"formula": "TiV5Pd2", "space_group": "P-4m2", "property": "optical response and colour of a metal", "method": {"name": "r²SCAN", "program": "dft", "known_error": "In our tests on 21 metals, its reflectance near 633 nm missed the measured one by 4 percentage points in the median, but by 19 to 28 in copper, TiN and AuAl₂, and in an earlier test by 38 in VN."}, "notes": ["The spectrum is that of independent particles, without local fields or spin–orbit coupling. The free electrons' damping isn't calculated, but taken as 0.1 eV. The transitions between bands are smeared by 0.1 eV, and their lifetimes, which would smooth peaks and dips, are left out.", "A reflectance is a flat surface's at normal incidence, and the colour is that of its mirror reflection in daylight. They and ε are means over polarisations. The film is free-standing and has that mean ε, and the sunlight is AM1.5G. The sphere is far smaller than the wavelength, and a value for a range is a mean over photon energy. The dip is the lowest clear local minimum from 390 to 750 nm, and its place is only rough.", "These are the figures of the magnetic order that is given, and can change much with that order. The plasma energy and colour can be far off if the moments are false. Its magnetic order, with its orbitals, has less symmetry than the structure, and so adds to any difference between polarisations. Domains, or warmth, would average that part out.", "The lowest plasmon is taken as the first energy at which ε₁ rises through zero with an ε₂ under 2, or under 5 if that zero is sharp. The strongest peak of energy loss can lie far higher. Over 8 eV ε₁ often grazes zero, so the plasmon can be many eV wide, and another zero could have counted. Its energy hasn't been tested against measurement.", "The remaining notes are on the crystal's structure and ground state.", "r²SCAN can give a metal moments that are too large, or that the real one lacks, and can choose the wrong order."], "structure": {"cell": {"a": 4.833, "c": 4.85}, "sites": [["Ti", "1a", 0, 0, 0], ["V", "1d", 0, 0, 0.5], ["V", "4k", 0.2496, 0.5, 0.2557], ["Pd", "2g", 0, 0.5, 0.7528]], "relaxed_in": "r²SCAN", "starting_structure": "a calculated one from the Open Quantum Materials Database"}, "values": {"unscreened_plasma_energy_of_free_electrons_eV": 2.45, "least_unscreened_plasma_energy_over_polarisations_eV": 2.15, "polarisation_of_plasmon_and_onset": "along c", "lowest_plasmon_eV": 10.51, "interband_onset_eV": null, "reflectance_percent": {"450 nm": 58, "550 nm": 65, "633 nm": 67, "650 nm": 68}, "permittivity_at_633_nm": {"ε1": -10, "ε2": 32}, "dip_in_reflectance": {"wavelength_nm": 390, "reflectance_percent": 52}, "interband_ε2": {"0.5 eV": 107, "0.75 eV": 70, "1 eV": 60, "1.25 eV": 58, "1.5 eV": 49, "2 eV": 31, "3 eV": 15, "5 eV": 9.1}, "plasmonic_quality_−ε1/ε2_at_633_nm": 0.31, "colour_CIELAB": {"L*": 85, "a*": -1, "b*": 6, "C*": 6}, "sunlight_absorbed_by_an_opaque_piece_percent": 34, "daylight_through_a_10_nm_film_percent": 15, "width_of_hyperbolic_range_eV": 0.0, "absorption_of_a_small_sphere_in_water_um2_per_um3": {"400 to 700 nm": 13, "700 to 1350 nm": 2.7}, "mean_interband_ε2_from_800_to_2500_nm": 65}, "ground_state": {"method": "r²SCAN", "program": "dft", "energy_above_hull_meV_per_atom": 59, "magnetic_order": "antiferromagnetic"}, "notes_on_the_results": {"notes": ["The free electrons' plasma energy is 2.45 eV (2.3 across c and 2.8 along c). The plasmon is given for light polarised along c, where the crystal conducts best. That polarisation's ε₁ first rises through zero at 0.59 eV, but with an ε₂ of 94 that is too damped to count as a plasmon. The lowest zero that is sharp, or has little loss, is the plasmon at 10.51 eV.", "For light polarised along c, the ε₂ of the transitions between bands is already over 1 at 0.3 eV, the lowest energy that is looked at, so no onset is given. A clear window, in which it stays under 1 just above the plasmon, is looked for only where the plasmon lies under 5 eV.", "At 633 nm, depending on the polarisation, it reflects 66% across c and 68% along c, a contrast of 2 points.", "The absorption of a small sphere of it in water has no strong, clear peak between 0.5 and 5 eV, but rises to 57 μm² per μm³ by 5 eV. The sphere's plasmon needs ε₁ near −3.5 and a small ε₂.", "From 0.3 eV, the lowest energy that is looked at, to 0.58 eV, ε₁ is negative for one polarisation and positive for another, and that is the widest of several such stretches. But to count as hyperbolic it has to be larger in size than ε₂ in both, and no such range is 0.05 eV wide. Within that stretch it comes nearest at 0.44 eV, where ε is 14 + 130i across c and −13 + 134i along c."]}, "run_times": {"this_property": ["r²SCAN single point with independent-particle optics (8 atoms, 700 k-points, 175-point k-mesh for the optics, 134 bands, k·p interpolation between the k-points, spin-polarised): 74 s on 16 vCPUs (AMD EPYC)."]}}